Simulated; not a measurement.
{"formula": "CsTaB2O6", "space_group": "Pmn2_1", "property": "point defect", "of": {"defect": "interstitial H"}, "method": {"name": "HSE06 supercell at one k-point, with the atoms held where r²SCAN left them after a search in PBEsol, and corrected for its size", "program": "VASP 6.6.1, with our DFT code for the band gap and the permittivities, and pydefect 0.10.1 for the correction", "known_error": "Hydrogen's levels were 0.09 eV from measured ones on average in eight semiconductors, though in wide gaps it came out deep where a shallow state is also seen."}, "notes": ["Charges from +1 to −1 were calculated, in a supercell of 80 atoms whose images lie 10.9 Å apart. There, at one mean-value k-point, away from Γ, VASP relaxed eleven defect structures with PBEsol, and then, with r²SCAN, the best at each charge that the defect held. A relaxation stops, often at its first step in the second functional, once it is predicted to gain under 4 meV more in the first or 8 meV in the second, and that gain is counted. One that runs out of steps may have up to 50 meV left. The size correction (after Kumagai and Oba) uses a static permittivity of 10 to 22 by axis.", "Only its likeliest places were calculated, so a lower one may have been missed. Only the nearest neighbours are listed, so longer bonds may be left out.", "In such a compound of Ta, HSE06's gap may be too wide as well as too narrow, and the levels' depths err with it.", "The remaining notes are on the crystal's structure and ground state.", "In a wide-gap oxide of Ti, V, Nb, Ta, Mo or W, the gap in r²SCAN is typically 0 to 15% below the measured edge of absorption, by our tests."], "structure": {"cell": {"a": 7.606, "b": 3.91, "c": 9.834}, "sites": [["Cs", "2a", 0, -0.0164, 0], ["Ta", "2a", 0, 0.5592, 0.3852], ["B", "4b", 0.1626, 0.4938, 0.6741], ["O", "2a", 0, 0.0382, 0.3827], ["O", "2a", 0, 0.4806, 0.7402], ["O", "4b", 0.1756, 0.5334, 0.5378], ["O", "4b", 0.1914, 0.5368, 0.2517]], "relaxed_in": "r²SCAN", "starting_structure": "a measured one from the Crystallography Open Database"}, "values": {"host_band_gap_eV": 4.94, "stable_charges": [1, -1], "transition_levels": [{"charges": "+1/-1", "above_valence_band_eV": 3.95, "below_conduction_band_eV": 0.99}]}, "ground_state": {"method": "r²SCAN", "program": "our DFT code", "energy_above_hull_meV_per_atom": 0, "magnetic_order": "none"}, "notes_on_the_results": {"notes": ["VASP then ran HSE06 on four of the defect's structures and on the perfect cell, with the atoms held. Those are the states that were stable in r²SCAN or might become so, and the hybrid hasn't tested any other charge. The valence-band top is the perfect cell's highest level, moved by r²SCAN's step from its k-point to the true top, and the gap of 4.9 eV is HSE06's by our DFT code. These values leave out spin–orbit coupling, which narrows the ground state's gap by 0.05 eV.", "As the Fermi level rises through the gap, the defect's charge goes from +1 to −1. (+1/−1) lies 3.95 eV above the valence-band top and 0.99 eV below the conduction-band bottom. It takes more than one electron at once (negative U), and there the charge 0 lies 0.85 eV higher.", "Counting from the valence-band top, the study from r²SCAN's energies, in the same gap, has (+1/−1) at 3.85 eV.", "At a charge of +1, it has 1 O at 0.98 Å. At a charge of −1, it has 1 B at 1.25 Å."]}, "run_times": {"this_property": ["Our DFT code, r²SCAN single point (20 atoms, 36 k-points): 14 s on 4 vCPUs (AMD EPYC).", "Our DFT code, HSE06 single point with band energies (20 atoms, 20 k-points, bands at 3 k-points): 68 s on 16 vCPUs (AMD EPYC).", "Our DFT code, r²SCAN single point with band energies (20 atoms, 72 k-points, bands at 4 k-points): 21 s on 4 vCPUs (AMD EPYC).", "Our DFT code, r²SCAN DFPT Γ-point phonons, permittivity and Born charges with their ground state (20 atoms, 36 k-points, further k-points of its own for the field's response): 64 s on 16 vCPUs (AMD EPYC).", "pydefect, finite-size charge corrections, 17 runs: 2 to 5 s each on 4 vCPUs, summing to 50 s.", "Its runs, timed or not, include those on the perfect crystal, and the semilocal search for the defect's structures."]}}